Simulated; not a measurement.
{"formula": "Li3MnN2", "space_group": "Cmcm", "property": "altermagnetism and spin splitting", "method": {"name": "r²SCAN", "program": "dft", "known_error": "Its classing of a given order agreed with a second analysis for all 137 antiferromagnets in our tests, so it is as sure as the calculated order and structure."}, "notes": ["The remaining notes are on the crystal's structure and ground state.", "r²SCAN can give a metal moments that are too large, or that the real one lacks, and can choose the wrong order."], "caution": "The crystal's structure or ground state is in some doubt; see the notes after the results.", "structure": {"cell": {"a": 6.966, "b": 6.247, "c": 5.861}, "sites": [["Li", "4c", 0, 0.2358, 0.25], ["Li", "8e", 0.302, 0, 0], ["Mn", "4c", 0, 0.8359, 0.25], ["N", "4a", 0, 0, 0], ["N", "4c", 0, 0.5654, 0.25]], "relaxed_in": "r²SCAN", "starting_structure": "a calculated one from the Alexandria database"}, "values": {"is_altermagnet": false, "largest_spin_moment_within_a_sphere_μB": 1.56}, "ground_state": {"method": "r²SCAN", "program": "dft", "energy_above_hull_meV_per_atom": 87, "magnetic_order": "antiferromagnetic"}, "notes_on_the_results": {"notes": ["In the calculated order, spins are opposed in all of the Mn–Mn pairs at 3.58 Å and in half at 4.68 Å. The real crystal's pattern can be another.", "It isn't an altermagnet, since a translation takes one spin's atoms to the other's, which makes the two spins' bands the same at every k-point. None of the orders that were searched is one.", "The remaining notes are on the crystal's structure and ground state.", "Another structure of this formula, one from the Materials Project in space group Ia-3, lies 40 meV per atom below the crystal.", "In its magnetic order, a distortion shifts atoms by up to 0.04 Å, which is averaged out in the structure that is given.", "Without a U, r²SCAN may turn an insulating nitride with moments into a metal: in our tests HSE06 opened a gap of over 0.3 eV in 12 of 40 such metals."]}}